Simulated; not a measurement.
{"formula": "BiAlS2", "space_group": "P3m1", "property": "one free layer's structure and bands, and the energy to peel it off the crystal", "method": {"name": "r²SCAN+rVV10", "program": "dft", "known_error": "In our tests its exfoliation energies lay within the wide scatter of measurements for three crystals and 35% under the one measurement for a fourth, and of gapless layers only graphene has been compared, whose work function it put 0.3 eV too low."}, "notes": ["The layer is polar, so its work functions are for its lower face and then its upper one, by the heights in its structure.", "The layer's values leave out spin–orbit coupling.", "The layer was relaxed with about 14 Å of vacuum between its images, keeping its symmetry, and wasn't tested for distortions or unstable vibrations. Its cell is converged to about 0.3% by its stress, with any steps made between relaxations in fixed cells.", "The space group and the ground state are the bulk crystal's, as are the sizes of the errors in the later notes, though their warnings about the method hold for the layer too."], "caution": "Some of these results are doubtful; see the notes after them.", "structure": {"free_layer": {"layer_group_in_its_standard_setting": "p3m1", "cell": {"a": 3.522, "b": 3.522, "gamma": 120.0}, "columns": ["element", "x", "y", "height_Å"], "atoms": [["Bi", 0.0, 0.0, -2.557], ["Al", 0.6667, 0.3333, 1.429], ["S", 0.0, 0.0, -0.061], ["S", 0.3333, 0.6667, 2.557]], "relaxed_in": "r²SCAN+rVV10"}, "bulk_crystal": {"cell": {"a": 3.493, "c": 8.048}, "sites": [["Bi", "1a", 0, 0, 0], ["Al", "1b", "1/3", "2/3", 0.4935], ["S", "1a", 0, 0, 0.3239], ["S", "1c", "2/3", "1/3", 0.6497]], "relaxed_in": "r²SCAN+rVV10", "starting_structure": "a calculated one from the Alexandria database"}}, "values": {"exfoliation_energy_meV_per_Å2": 66.1, "exfoliation_energy_meV_per_atom": 175, "exfoliation_energy_from_a_better_stacking_meV_per_Å2": 73.0, "layer_band_gap_eV": 0.0, "layer_states_at_fermi_level_per_eV_per_atom": 0.12, "layer_work_function_eV": [2.87, 6.49], "layer_step_in_vacuum_level_eV": 3.62, "layer_magnetic_order": "none", "layer_thickness_between_outermost_nuclei_Å": 5.11, "layer_strain_when_freed_percent": 0.8, "layer_spacing_in_the_crystal_Å": 8.05, "shortest_contact_between_layers_Å": 3.47}, "ground_state": {"method": "r²SCAN+rVV10", "program": "dft", "energy_above_hull_meV_per_atom": 34, "magnetic_order": "none"}, "notes_on_the_results": {"notes": ["By an estimate from runs of rigid layers, the crystal would gain 6.9 meV/Å² by sliding its layers to another stacking.", "The shortest contact between the crystal's layers is Bi–S, which may be partly a chemical bond, unlike those in the van der Waals crystals of our tests.", "The remaining notes are on the crystal's structure and ground state.", "Another structure of this formula, one from Alexandria in space group R-3m, lies 29 meV per atom below the crystal."]}, "run_times": {"this_property": ["r²SCAN+rVV10 single point, 6 runs (4 atoms): from 11 s (256 k-points, cell with vacuum) to 55 s (2,304 k-points) on 4 vCPUs (Intel Xeon), summing to 2.9 min.", "r²SCAN+rVV10 single point, 8 runs (4 atoms, 2,304 k-points): 11 to 26 s each on 16 vCPUs, summing to 2.1 min.", "r²SCAN+rVV10 relaxation in a fixed cell, 3 runs (4 atoms, 256 k-points, cell with vacuum, 5 steps): 16 to 18 s each on 4 vCPUs (Intel Xeon), summing to 51 s.", "r²SCAN+rVV10 single point with band energies (4 atoms, 256 k-points, bands at 168 k-points, cell with vacuum): 6 s on 16 vCPUs (AMD EPYC).", "Together these used 50 vCPU-minutes."]}}